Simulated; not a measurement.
{"formula": "Mg2In2Sn3", "space_group": "Cmmm", "property": "Mössbauer parameters", "of": {"nucleus": "119Sn"}, "method": {"name": "r²SCAN", "program": "dft", "known_error": "In our tests its isomer shifts missed 27 measured ones by 0.12 mm/s on average, and its splittings were typically a quarter off, and too large for tin(II)."}, "notes": ["The parameters are for atoms at rest. Velocities are for the γ ray of 23.87 keV. The splitting has the sign of eQVzz, for the excited level's tabulated quadrupole moment Q of −132 mb (Stone, IAEA, INDC(NDS)-0833, 2021). A site's number counts its element's sites in the structure's order.", "The isomer shift is against CaSnO₃ or SnO₂, from the density at the nucleus by a straight line that is fitted to the measured shifts of 27 sites. How well it ranks similar crystals hasn't been tested.", "Spin–orbit coupling is left out, which can move the gradients at and beside In and Sn. In our tests it moved some heavy elements' by next to nothing, and Bi's in Bi₂Se₃ by over half.", "The remaining notes are on the crystal's structure and ground state.", "r²SCAN puts grey tin, the reference for Sn, about 0.1 eV per atom too far below white tin, the metal (against the real difference in Mehl et al., arXiv:2010.07168). So a metal's formation energy can be about 0.1 eV too high for each Sn atom, as our fit to measured intermetallics also finds, with a wide scatter. That changes its energy above the hull only where elemental Sn is a competing phase."], "structure": {"cell": {"a": 4.446, "b": 24.134, "c": 3.271}, "sites": [["Mg", "4i", 0, 0.1446, 0], ["In", "4j", 0, 0.2916, 0.5], ["Sn", "2a", 0, 0, 0], ["Sn", "4j", 0, 0.4236, 0.5]], "relaxed_in": "r²SCAN", "starting_structure": "a calculated one from the Alexandria database"}, "values": {"sites": {"Sn1": {"isomer_shift_mm_per_s": 3.0, "quadrupole_splitting_mm_per_s": 0.22, "Vzz_1e21_V_per_m2": -2.52, "asymmetry": 0.6, "Vzz_axis": "along b (towards a neighbouring Mg)"}, "Sn2": {"isomer_shift_mm_per_s": 2.65, "quadrupole_splitting_mm_per_s": 0.45, "Vzz_1e21_V_per_m2": -5.31, "asymmetry": 0.29, "Vzz_axis": "along a"}}, "mean_isomer_shift_mm_per_s": 2.76}, "ground_state": {"method": "r²SCAN", "program": "dft", "energy_above_hull_meV_per_atom": 144, "magnetic_order": "none"}, "notes_on_the_results": {"notes": ["At Sn1, a coarser mesh of k-points changes the quadrupole splitting by 0.01 mm/s.", "By Löwdin's projections, Sn1's valence shell holds 1.73 s and 2.31 p electrons, of which the p orbital along the axis of Vzz holds 0.85 electrons, and the two across it 0.73 each on average; Sn2's valence shell holds 1.68 s and 2.76 p electrons, of which the p orbital along the axis of Vzz holds 1.03 electrons, and the two across it 0.86 each on average. These counts move charge from anions to cations, so they compare only between sites with like neighbours, and to about 0.03 electron. In our tests an imbalance of under 0.2 electron followed the gradient poorly. In a few test crystals an s electron was worth about +3.6 mm/s of shift, and a p electron −0.4."]}, "run_times": {"this_property": ["r²SCAN single point with electric field gradients, 2 runs (7 atoms): 11 s (1,120 k-points) and 15 s (2,240 k-points) on 16 vCPUs (AMD EPYC).", "r²SCAN single point (7 atoms, 480 k-points): 27 s on 4 vCPUs (AMD EPYC).", "Together these used 8.7 vCPU-minutes."]}}